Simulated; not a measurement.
{"formula": "AgZn3InS5", "space_group": "P1", "property": "point defect", "of": {"defect": "Zn on In's site", "site": ["In", "1a", 0.4966, 0.7371, 0.1987]}, "method": {"name": "r²SCAN supercell at one k-point, searched from several starting structures in PBEsol, corrected for its size, and set against HSE06's band edges", "program": "VASP 6.6.1, with our DFT code for the band edges and the permittivity, and pydefect 0.10.1 for the correction", "known_error": "This sort of defect wasn't checked systematically, but donors' levels deeper than 0.1 eV were 0.4 eV from measured ones on average, and anion vacancies' 0.6 eV, and localised holes were up to 0.8 eV too deep; formation energies were 0.5 eV off for Schottky and Frenkel pairs, nearly all in halides, and a like calculation of neutral oxygen vacancies was 0.8 eV off."}, "notes": ["Charges from +1 to −1 were calculated, in a supercell of 80 atoms whose images lie 12.2 Å apart. There, at one mean-value k-point, away from Γ, VASP relaxed eleven defect structures with PBEsol, and then, with r²SCAN, the best at each charge that the defect held. A relaxation stops, often at its first step in the second functional, once it is predicted to gain under 4 meV more in the first or 8 meV in the second, and that gain is counted. One that runs out of steps may have up to 50 meV left. The size correction (after Kumagai and Oba) uses a static permittivity of 8.7 to 9.1 by axis. Of two sites it is on the one that is lowest at a charge of −1, by 0.11 eV in PBEsol. Its other charges were started only there, and on another site its levels may differ.", "The remaining notes are on the crystal's structure and ground state.", "r²SCAN puts Cu's and Ag's filled d levels too high, so such a compound's gap is typically 0.6 to 1.1 eV too narrow, and can close."], "caution": "Some of these results are doubtful; see the notes after them.", "values": {"host_band_gap_eV": 2.41, "stable_charges": [0, -1], "further_charges_may_be_stable": true, "transition_levels": [{"charges": "0/-1", "above_valence_band_eV": 0.35, "below_conduction_band_eV": 2.05}], "formation_energy_with_fermi_level_at_valence_band_top_eV": {"+1": 0.96, "0": 0.95, "-1": 1.31}, "formation_energy_with_fermi_level_in_mid_gap_eV": 0.11, "growth_for_these_energies": {"favours_the_defect": "most", "chemical_potentials_from_elements_at_0_K_eV": {"Zn": -1.93, "In": -2.06}, "in_equilibrium_with": ["the phases into which the crystal would decompose, in its place", "solid ZnS from the Materials Project", "solid AgInS₂ from the Materials Project", "solid AgS₂ (structure by analogy)", "solid Ag₂S from the Materials Project"]}, "opposite_growth": {"chemical_potentials_from_elements_at_0_K_eV": {"Zn": -1.28, "In": -0.93}, "in_equilibrium_with": ["the phases into which the crystal would decompose, in its place", "elemental Ag", "solid ZnS from the Materials Project", "solid AgInS₂ from the Materials Project", "solid AgIn₅S₈ from the Materials Project"], "adds_to_formation_energy_eV": 0.48}, "unpaired_electrons": {"0": 1, "-1": 0}}, "structure": {"cell": {"a": 6.433, "b": 6.788, "c": 10.397, "alpha": 70.84, "beta": 89.95, "gamma": 89.91}, "sites": [["Ag", "1a", 0, 0, 0], ["Ag", "1a", 0.498, 0.5224, 0.6046], ["Zn", "1a", 0.0013, 0.1942, 0.5921], ["Zn", "1a", 0.4951, 0.9396, 0.7926], ["Zn", "1a", 0.4966, 0.3366, 0.0077], ["Zn", "1a", 0.496, 0.1272, 0.4069], ["Zn", "1a", 0.9893, 0.3921, 0.2111], ["Zn", "1a", 0.9945, 0.8012, 0.4052], ["In", "1a", 0.4966, 0.7371, 0.1987], ["In", "1a", 0.9962, 0.603, 0.803], ["S", "1a", 0.3585, 0.8151, 0.3969], ["S", "1a", 0.3602, 0.1768, 0.5982], ["S", "1a", 0.3605, 0.3867, 0.2072], ["S", "1a", 0.3802, 0.6019, 0.8181], ["S", "1a", 0.3932, 0.0177, 0.9891], ["S", "1a", 0.8579, 0.9498, 0.785], ["S", "1a", 0.8591, 0.3456, 0.0143], ["S", "1a", 0.8622, 0.1266, 0.4004], ["S", "1a", 0.8807, 0.7168, 0.2165], ["S", "1a", 0.8926, 0.5239, 0.596]], "relaxed_in": "r²SCAN", "starting_structure": "a calculated one from the Materials Project"}, "ground_state": {"method": "r²SCAN", "program": "our DFT code", "energy_above_hull_meV_per_atom": 15, "magnetic_order": "none"}, "notes_on_the_results": {"notes": ["Aligned by the mean electrostatic potential, HSE06's valence-band top lies 0.48 eV below r²SCAN's, and its conduction-band bottom 0.19 eV above r²SCAN's, whose gap is 1.74 eV with the supercell's settings. Unless it is said below, a deep level stays put while those edges move, so its depth changes by that edge's shift.", "At the level (0/−1) the hole is localised on and around one Ag (one with 4 S neighbours), though it is at the point of spreading. Its energy is taken from the orbital that it empties, in the distorted cell with that orbital filled, since r²SCAN would spread it out, and moves with the valence-band top from r²SCAN to HSE06. In our tests holes that spread this far over their neighbours came out 0.2 to 0.3 eV too deep in a cell of the usual size. It isn't known whether the defect can turn positive, since no starting structure put a second hole into the first one's distortion.", "At a charge of −1, it has 4 S at 2.33 to 2.40 Å, where In had 4 S at 2.45 to 2.51 Å. At a charge of 0 the defect has the localised hole. 30% of its orbital is on one Ag, with 26% in all on two S nearby. The Ag's 4 bonds to S, of 2.53 to 2.58 Å, shorten by between 0.00 and 0.05 Å.", "At a charge of +1 it or the atoms near it can rearrange, but the best such structure that was found misses being stable by 0.00 eV where it comes nearest: it has 4 S at 2.23 to 2.44 Å, where In had 4 S at 2.45 to 2.51 Å, and lies 0.5 Å off the site, and one S atom has moved 1.2 Å off its site, and two S have formed a bond of 2.14 Å.", "These energies put the crystal 15 meV per atom above its competing phases of other formulas, which is within the functional's error, so it is taken as level with them, which narrows the chemical potentials' range or fixes them.", "The following capture's numbers are only for information, and aren't settled, since the carrier is loosely trapped, and in GaN such a one's emission came out 0.8 eV too low. At a charge of 0 the defect can capture an electron from the conduction-band bottom, which frees 2.05 eV. The atoms then move, by 1.5 amu^½ Å in mass-weighted distance, and give 0.17 eV to phonons, so the emission peaks at 1.88 eV. Of that relaxation, 0.09 eV is the correction for the cell's size, mostly for the ions' polarisation beyond it. The motion and its forces are only those within the cell. By the forces that set off that motion, the phonons' mean energy is 31 meV, and so the Huang–Rhys factor is 5.6. That makes the band 0.17 eV wide at half its height in the cold, and 0.23 eV at 300 K. The two states' parabolas cross 5.2 eV up, which is the classical barrier to capture without light. Any error in HSE06's gap passes into these energies.", "With the Fermi level less than 1.10 eV below the conduction-band bottom its energy is below zero, so it would form until it had pushed the Fermi level back.", "Only the nearest neighbours are listed, so longer bonds may be left out. HSE06 often makes so wide a gap too narrow, by a few tenths of an eV or, in the widest, by over 2 eV, so levels may lie further from one edge or both than is given, and one just inside the true gap may be missed. The edges' error also passes into the formation energies of charged states, and of those with a shallow or localised carrier."]}, "run_times": {"this_property": ["Our DFT code, r²SCAN single point (20 atoms, 24 k-points): 15 s on 4 vCPUs (AMD EPYC).", "Our DFT code, HSE06 single point (20 atoms, 24 k-points): 79 s on 32 vCPUs (AMD EPYC).", "Our DFT code, r²SCAN single point with band energies (20 atoms, 54 k-points, bands at 4 k-points): 31 s on 4 vCPUs (AMD EPYC).", "Our DFT code, r²SCAN DFPT Γ-point phonons, permittivity and Born charges with their ground state (20 atoms, 36 k-points, further k-points of its own for the field's response): 11 s on one H100 GPU.", "pydefect, finite-size charge corrections, 16 runs: 1 to 2 s each on 4 vCPUs, summing to 31 s.", "Its runs, timed or not, include those on the perfect crystal, and any on an element, but not those behind its hull of competing phases."]}}